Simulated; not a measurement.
{"formula": "LiEuPSe4", "space_group": "Ama2", "property": "the gap and the moments in a hybrid functional", "method": {"name": "a hybrid functional, starting from the crystal as relaxed in r²SCAN+rVV10", "program": "our DFT code", "settings": {"hybrid": "B3LYP"}, "run_in": "B3LYP", "as_run": ["Our DFT code calculated the crystal as relaxed in r²SCAN+rVV10, with no atom moved and in its magnetic order, in B3LYP, which has 20% exact exchange at every range, with parameters fitted to molecules."], "in_general": "Bands and any moments are made self-consistent in the hybrid from the ground state's magnetic order, with atoms held and without spin–orbit coupling. The less a crystal screens, the more exact exchange it needs. In our tests against 125 nonmagnetic solids' measured gaps, HSE06 was mostly nearer where PBE0 gave under 5 eV, which averaged 0.5 too wide. PBE0 was nearer above. Beyond 6.5 eV both fell short. Our DFT code gives the levels and the moments, and our own scripts find the band edges among them.", "caveats": ["With divalent europium a hybrid's gap can depend on the code. In HSE06, on the same structures of 18 such crystals, VASP's gap was 6 to about 75% narrower than that of our DFT code, with a median of 13%. The difference was mostly about 0.2 eV, so it matters most in narrow gaps. Our DFT code is probably nearer to HSE06's own result, since its all-electron and PAW gaps agreed within 3% in three such crystals, though no independent code has confirmed that."]}, "notes": ["Our DFT code calculated the crystal as relaxed in r²SCAN+rVV10, with no atom moved and in its magnetic order, in B3LYP, which has 20% exact exchange at every range, with parameters fitted to molecules."], "values": {"band_gap_by_B3LYP_in_eV": 1.6}, "structure": {"cell": {"a": 9.756, "b": 9.84, "c": 7.331}, "sites": [["Li", "4a", 0, 0, 0], ["Eu", "4a", 0, 0, 0.4737], ["P", "4b", 0.25, 0.2097, 0.9842], ["Se", "4b", 0.25, 0.0231, 0.1605], ["Se", "4b", 0.25, 0.3909, 0.1619], ["Se", "8c", 0.0594, 0.209, 0.8175]], "relaxed_in": "r²SCAN+rVV10", "starting_structure": "a calculated one from the Materials Project"}, "notes_on_the_results": {"notes": ["Band gap (B3LYP): 1.60 eV, direct. That is in the zone of the magnetic cell, which is twice as large as the crystal's primitive cell and folds its bands. r²SCAN+rVV10's own gap is 0.12 eV, and direct. With divalent europium this gap depends on the code: VASP's is usually narrower than our DFT code's.", "Moments in B3LYP: Eu 6.89 (6.83 before) μB, with a net moment of 0.00 μB per formula unit."]}, "run_times": {"this_calculation": ["Our DFT code, B3LYP single point (28 atoms, 12 k-points, spin-polarised): 41 s on 32 vCPUs (AMD EPYC).", "Our DFT code, B3LYP single point with band energies, 2 runs (28 atoms, 12 k-points, spin-polarised): 1.8 min (bands at 5 k-points) and 4.6 min (bands at 7 k-points) on 32 vCPUs.", "Together these used 3.8 vCPU-hours."]}}